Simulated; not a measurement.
{"formula": "Cs4ThMo4O16", "space_group": "P2/c", "property": "relaxed structure and formation energy", "method": {"name": "r²SCAN", "program": "our DFT code", "known_error": "On oxides and halides in our tests, it missed measured formation enthalpies by 0.07 eV per atom and volumes by 1% on average. Its competing phases and elements may have used any of our builds. Put on one zero, their energies agreed within 0.13 meV per atom in nine of ten, but about one magnetic run in fifty ended in another state."}, "notes": ["A learned potential took the relaxation's first steps, and DFT finished it. No distortion of lower symmetry was looked for, except any that an order of spins or orbitals brings, so the crystal may be unstable against one.", "The values with spin–orbit coupling rest on a further run, with no atom moved. All the others leave it out. In our tests on ThN and ThTe, the coupling raised the formation energy by 0.01 eV per atom in our DFT code, but by 0.06 and 0.03 in VASP.", "The hull is built from a list of measured and predicted phases of these elements, in the same method. Most of those were relaxed by a learned potential and then loosely by DFT, which in a few left the potential's cell as it was.", "In our tests the cohesive energies of 22 transition metals missed by 0.4 eV per atom on average, and a compound carries its elements' errors in proportion.", "In our tests the cohesive energies of Th to Cm missed by up to 1 eV per atom.", "A label such as Cs1 counts that element's sites, in the structure's order.", "The formation energy is relative to bcc Cs, fcc Th, bcc Mo and O₂ molecules.", "Our list of phases has no other structure of this formula, so none was compared.", "Thorium has no stable isotope, so this crystal is radioactive.", "In a wide-gap oxide of Ti, V, Nb, Ta, Mo or W, the gap in r²SCAN is typically 0 to 15% below the measured edge of absorption, by our tests."], "structure": {"cell": {"a": 12.74, "b": 6.637, "c": 11.504, "beta": 90.08}, "sites": [["Cs", "4g", 0.2105, 0.2493, 0.0823], ["Cs", "4g", 0.4491, 0.2361, 0.4172], ["Th", "2e", 0, 0.7553, 0.25], ["Mo", "4g", 0.0976, 0.2558, 0.4195], ["Mo", "4g", 0.3221, 0.2795, 0.7495], ["O", "4g", 0.0144, 0.4556, 0.3724], ["O", "4g", 0.0538, 0.1601, 0.5559], ["O", "4g", 0.098, 0.0591, 0.3144], ["O", "4g", 0.18, 0.319, 0.7502], ["O", "4g", 0.2239, 0.345, 0.4363], ["O", "4g", 0.3567, 0.0694, 0.6651], ["O", "4g", 0.3691, 0.2403, 0.8913], ["O", "4g", 0.3804, 0.4955, 0.69]], "relaxed_in": "r²SCAN", "before_relaxation": {"source": "a measured one from the Crystallography Open Database", "space_group": "P2/c", "cell": {"a": 12.69, "b": 6.62, "c": 11.459, "beta": 90.15}, "sites": [["Cs", "4g", 0.2099, 0.2497, 0.0827], ["Cs", "4g", 0.4496, 0.2368, 0.4172], ["Th", "2e", 0, 0.7543, 0.25], ["Mo", "4g", 0.0986, 0.2541, 0.4193], ["Mo", "4g", 0.3234, 0.2765, 0.7496], ["O", "4g", 0.0143, 0.4557, 0.3727], ["O", "4g", 0.0551, 0.1568, 0.5566], ["O", "4g", 0.099, 0.0588, 0.3132], ["O", "4g", 0.1805, 0.3205, 0.7503], ["O", "4g", 0.2254, 0.3452, 0.4374], ["O", "4g", 0.359, 0.0645, 0.6667], ["O", "4g", 0.3708, 0.242, 0.8925], ["O", "4g", 0.3811, 0.4939, 0.6879]]}}, "values": {"formation_energy_eV_per_atom": -2.502, "energy_above_hull_meV_per_atom": 0, "cohesive_energy_eV_per_atom": 5.57, "band_gap_eV": 4.11, "gap_is_direct": true, "least_direct_gap_eV": 4.11, "density_g_per_cm3": 4.79, "volume_Å3_per_atom": 19.45, "magnetic_order": "none", "formation_energy_with_spin_orbit_eV_per_atom": -2.501, "band_gap_with_spin_orbit_eV": 4.1, "least_direct_gap_with_spin_orbit_eV": 4.1, "dimensions_of_bonding": 3, "is_polar": false, "nearest_neighbours_Å": {"Mo–O": 1.72, "Th–O": 2.35, "Cs–O": 2.97}, "neighbours": {"Cs1": "8 O at 2.97 to 3.48 Å [2 more O at 3.77 to 3.87 Å]", "Cs2": "10 O at 2.97 to 3.73 Å", "Th": "8 O at 2.35 to 2.48 Å", "Mo1 and Mo2": "4 O at 1.72 to 1.83 Å [MoO₄ tetrahedron]", "O1, O2, O3 and O4": "1 Mo at 1.78 to 1.83 Å, 1 Th at 2.35 to 2.48 Å and 1 Cs at 3.22 to 3.48 Å", "O5": "1 Mo at 1.72 Å and 2 Cs at 2.97 and 3.18 Å", "O6 and O7": "1 Mo at 1.76 Å and 4 Cs at 2.97 to 3.73 Å", "O8": "1 Mo at 1.75 Å and 4 Cs (3 at 3.01 to 3.28 and 1 at 3.69 Å)"}, "shortest_distances_of_other_pairs_Å": {"Cs–Cs": 3.89, "Cs–Mo": 3.93}, "lowest_mixture_of_other_formulas": [{"formula": "Cs2ThMo3O12", "space_group": "Pnnm", "share_of_atoms": 0.72, "formation_energy_eV_per_atom": -2.569}, {"formula": "Cs2MoO4", "space_group": "Pnma", "share_of_atoms": 0.28, "formation_energy_eV_per_atom": -2.291, "structure_is_from": "the Materials Project"}], "energy_above_that_mixture_meV_per_atom": -10}, "measured": ["Measured at an unlisted temperature: a = 12.690 Å, b = 6.620 Å, c = 11.459 Å and β = 90.15° (Xiao et al., Crystal Growth & Design, 2014; COD 4510526). The relaxed volume is 1.1% larger. In the measured cell, the relaxed fractional coordinates put every atom within 0.05 Å of its measured place.", "Measured: volume 19.25 Å³/atom (293 K, diffraction)."], "notes_on_the_results": {"notes": ["Through its 8 O, Th shares corners with 8 Mo. Through its 4 O, Mo1 shares corners with 3 Th. Through its 4 O, Mo2 shares a corner with 1 Th. That count leaves out Cs.", "The relaxed crystal is itself among the listed phases, and the Materials Project or the COD lists a sample in its space group.", "No moments survive from a start with parallel spins.", "The band gap is direct, at Γ. The valence bands are as high at the zone-boundary point k = (0.5, 0, 0), to within 0.01 eV. Here k is in the reciprocal axes of the conventional cell."]}, "run_times": {"relaxation_and_ground_state": ["The learned potential PET-MAD, first guess at the structure, which DFT may not use (50 atoms): 18 s on 4 vCPUs (AMD EPYC).", "Our DFT code, r²SCAN single point, 3 runs (50 atoms): from 8 s (12 k-points) to 21 s (48 k-points) on 16 vCPUs (AMD EPYC), summing to 50 s.", "Our DFT code, r²SCAN relaxation (50 atoms, 12 k-points, 6 steps): 20 s on 16 vCPUs (AMD EPYC).", "Our DFT code, r²SCAN single point with band energies, 2 runs (50 atoms, 12 k-points): 34 s (bands at 30 k-points) and 47 s (bands at 51 k-points) on 16 vCPUs (AMD EPYC).", "Our DFT code, r²SCAN+SOC single point with band energies (50 atoms, 12 k-points, bands at 12 k-points): 38 s on 16 vCPUs (AMD EPYC).", "Together these used 52 vCPU-minutes."]}}